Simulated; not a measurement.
{"material": "amorphous SiO₂/largely crystalline HfO₂ with an oxide layer of 50% Dy and 50% Zr, at 10.9×10¹⁴ cations/cm²", "family": "thinner and thicker dipole layers between amorphous silica and largely crystalline hafnia", "design": {"dopant": "Dy", "codopant": "Zr", "share": 50, "cations": 12}, "added_cations_1e14_per_cm2": {"Dy": 5.44, "Zr": 5.44}, "method": "Learned potentials made this structure. NEP89 quenched the two films, and PET-MAD relaxed them, and then, with every mass set to 25 u, melted the middle of the stack at 5000 K, held it at 3200 K for 4.5 ps, cooled it to 1400 K in 9 ps and then to 100 K, and relaxed it. r²SCAN in our DFT code at 500 eV (PAW, Γ point, dipole correction) then relaxed it for up to 12 steps, towards 0.12 eV/Å. Atoms tagged 0 stayed where the potentials put them, and those tagged 2 moved as one body. The undoped stacks' and crystalline oxides' values were calculated beforehand in our DFT code, with the same PAW files. A threshold shift is the vacuum step of a blank, which is the same stack with a layer of HfO₂, less this stack's. The learned potential is poor for open 4f shells, so it melted Y in place of Dy, and only the DFT relaxation tells the two apart. There Dy is trivalent, with its 4f electrons held in the core, so their levels are left out of the gap. The blank's layer has as many cations as this one. What HSE06 adds to the blank is taken from a blank with eight. No cell was tested for whether bonds still join the silica to the hafnia.", "check_against_measurements": "At this dose the method failed its check. With La, Al and Y, mean shifts from the blank were 0.37 V off, where predicting no shift gives 0.29, though the three came out in the measured order. From the stack with no layer, which wasn't the check's zero, they were 0.20 V off. The measured values were interpolated or scaled from other doses, and the other elements and quantities are unchecked at this one. Measured with Dy alone, in other stacks: about −0.25 V from a 1 nm cap, of which an unknown share reached the interface (Van Elshocht et al., Journal of Vacuum Science and Technology B 27, 209, 2009). No measured shift was compared for Zr.", "limits": "There is no silicon channel, gate metal or fixed charge, and the layer was put at the interface by hand. The potentials have no explicit long-range electrostatics. PET-MAD's energies favour large dipoles more than r²SCAN's do, so it probably exaggerates differences between layers. The slab's free faces can set its gap. The melt's height is fixed by an assumed volume for each oxide, which the added thickness mostly repeats.", "note": "This is one small glass. Its step scatters from glass to glass by 0.6 to 1.2 V, depending on the layer, so only the mean of many is a prediction. A state's shares are as our DFT code divides it among the atoms, and another division would give other shares.", "caution": "Some of these results are doubtful; see the notes after them.", "zero_of_the_shifts": "The blank only adds HfO₂ to HfO₂, which should shift nothing, yet its vacuum step lies 0.41 ± 0.05 V from that of the stack with no layer, for an unknown cause. So the zero of these shifts is unsure by about that much, and those from the blank were mostly more negative than the measured ones. This layer's mean shift is negative from the blank and positive from the stack with no layer, so the calculation doesn't show which way it moves a threshold.", "threshold_shift_of_all_cells_V": {"mean": -0.297, "standard_error": 0.068, "cells": 128, "mean_from_the_stack_with_no_layer": 0.113}, "r2SCAN": {"vacuum_step_hafnia_less_silica_eV": 1.383, "slab_gap_eV": 2.552, "highest_filled_state_shares": {"Si": 0.0, "O": 0.95, "Hf": 0.05, "Zr": 0.0, "Dy": 0.0}, "lowest_empty_state_shares": {"Si": 0.03, "O": 0.29, "Hf": 0.0, "Zr": 0.66, "Dy": 0.02}, "threshold_shift_V": -3.007, "largest_force_left_eV_per_angstrom": 0.101, "dopants": {"Dy": {"effective_coordination_number": 5.48, "oxygen_bond_angstrom": 2.285, "share_of_its_oxygens_on_Si": 0.46, "share_of_its_oxygens_on_Hf": 0.5}, "Zr": {"effective_coordination_number": 4.83, "oxygen_bond_angstrom": 2.064, "share_of_its_oxygens_on_Si": 0.44, "share_of_its_oxygens_on_Hf": 0.44}}, "Si_O_Si_bridges": 38, "oxygens_on_one_Si": 20, "O_O_bonds": 0}, "structure_from_the_learned_potentials": {"cell_angstrom": [10.5, 10.5, 31.0], "elements": "Si Si O O O O Si Si O Si Si Si O O Si O O O O O Si Si Si O Si Si O O Si Si O Si O O O O O Si Si O O O O O O O O O O O Si O Si O O O Si O O O Si O O O O O O O O Si Si O O O O O Hf Hf Hf O O O Hf O O O O O Hf O Hf O Hf O O O O Hf O O Hf O Hf Hf Hf O O Hf Hf O Hf O O O O O Hf O O O O O Hf Hf Hf O Hf O Hf O O O O O O Hf O O O O O Hf O Hf Zr O O O Dy Dy O O O O O Dy O Zr O O Zr O Zr Dy O O O O O Dy Zr O O Dy Zr O O", "tags": "111011101000100000101010100111110001000011100110010010100101111001100101112111111212122221212121122212221112112222121112212121122211112222221121111111111111111111111111111111111", "positions_angstrom": [[0.267, 7.425, 13.439], [8.423, 0.728, 9.418], [1.138, 3.286, 10.713], [2.651, 1.291, 7.455], [5.076, 9.436, 13.21], [1.249, 7.976, 12.264], [4.783, 8.156, 18.526], [8.625, 1.405, 6.345], [6.992, 5.993, 17.571], [2.862, 2.906, 7.385], [1.826, 6.92, 8.738], [10.411, 3.842, 6.296], [8.11, 4.822, 14.42], [6.499, 3.457, 7.618], [7.624, 4.631, 7.663], [4.256, 3.054, 6.464], [7.015, 5.874, 6.839], [8.949, 10.359, 5.923], [5.055, 1.501, 13.924], [7.37, 8.236, 5.797], [6.908, 2.002, 11.514], [3.783, 0.12, 7.492], [2.346, 4.176, 10.127], [3.461, 9.398, 6.461], [5.964, 0.24, 13.616], [7.291, 8.768, 9.003], [8.755, 1.414, 7.988], [5.637, 2.584, 10.763], [8.409, 4.32, 12.937], [8.312, 6.153, 10.307], [8.158, 7.952, 16.114], [4.374, 8.155, 12.585], [2.096, 7.242, 5.592], [6.136, 8.044, 8.113], [7.091, 1.838, 5.859], [9.707, 10.375, 16.215], [9.135, 4.276, 7.208], [0.604, 6.722, 6.079], [6.324, 7.329, 6.649], [3.176, 3.6, 8.844], [0.222, 8.017, 14.93], [9.362, 8.091, 12.763], [8.252, 1.904, 10.538], [7.843, 4.937, 9.226], [9.776, 2.42, 5.713], [7.536, 7.655, 10.197], [1.608, 8.346, 9.52], [1.421, 3.504, 6.878], [3.222, 7.095, 7.915], [7.928, 5.446, 11.741], [3.409, 7.758, 6.437], [8.639, 8.682, 8.044], [4.994, 6.304, 13.995], [4.869, 7.239, 5.928], [3.707, 8.553, 11.167], [10.0, 7.893, 5.814], [8.78, 8.806, 6.395], [1.694, 10.402, 10.887], [7.026, 10.352, 9.251], [5.444, 6.856, 12.41], [6.748, 7.24, 16.514], [3.658, 7.307, 13.847], [3.184, 4.395, 11.536], [5.224, 0.85, 7.268], [3.758, 9.966, 8.953], [7.567, 2.569, 17.929], [1.946, 5.712, 9.772], [0.204, 5.249, 5.459], [0.657, 6.54, 7.696], [2.771, 9.454, 10.172], [5.748, 2.313, 6.746], [9.547, 10.298, 10.172], [2.367, 1.51, 16.276], [6.269, 2.685, 21.785], [7.9, 2.569, 25.536], [8.897, 9.472, 21.662], [2.071, 9.604, 20.137], [4.932, 4.297, 21.441], [2.3, 2.932, 20.205], [2.601, 5.03, 17.398], [10.069, 3.891, 16.257], [2.65, 6.073, 25.53], [10.164, 7.783, 21.416], [10.341, 2.572, 25.479], [9.827, 3.612, 12.646], [7.902, 6.067, 25.531], [2.643, 9.572, 25.534], [10.295, 7.824, 23.522], [9.046, 7.82, 25.109], [0.944, 9.623, 21.89], [6.459, 9.568, 24.009], [0.997, 2.494, 21.706], [9.047, 0.818, 25.111], [0.83, 6.027, 21.916], [7.572, 4.315, 23.719], [3.556, 9.906, 21.34], [5.944, 4.352, 19.64], [3.793, 0.82, 25.109], [5.046, 0.819, 23.524], [7.575, 0.816, 23.723], [3.542, 0.973, 17.764], [5.046, 7.818, 23.522], [3.794, 7.821, 25.106], [3.796, 4.321, 25.11], [9.968, 0.681, 21.363], [2.264, 1.056, 19.416], [3.764, 2.537, 21.487], [1.21, 6.073, 24.003], [7.376, 9.627, 20.179], [6.318, 9.829, 21.884], [6.46, 6.067, 24.008], [7.574, 7.82, 23.721], [5.046, 4.319, 23.526], [10.297, 0.82, 23.523], [3.775, 2.841, 18.485], [10.342, 6.072, 25.476], [1.865, 6.011, 19.071], [2.294, 4.279, 14.637], [0.519, 6.77, 17.734], [2.324, 7.824, 23.715], [2.325, 0.823, 23.717], [8.998, 2.62, 21.541], [6.459, 2.566, 24.009], [7.485, 2.603, 20.073], [1.207, 9.573, 24.004], [8.494, 4.43, 19.834], [4.916, 0.751, 21.461], [10.338, 9.573, 25.478], [1.21, 2.572, 24.006], [2.648, 2.572, 25.535], [5.224, 1.051, 16.724], [6.846, 0.574, 12.257], [6.21, 5.879, 21.743], [8.217, 2.13, 15.505], [5.084, 9.568, 25.476], [9.047, 4.317, 25.106], [5.09, 2.568, 25.483], [5.092, 6.072, 25.482], [7.895, 9.569, 25.541], [2.324, 4.322, 23.719], [8.472, 0.862, 20.017], [10.01, 4.413, 21.376], [10.296, 4.318, 23.52], [1.428, 4.122, 12.882], [7.388, 6.131, 20.088], [9.841, 6.682, 10.262], [0.816, 4.356, 19.722], [1.371, 2.206, 13.38], [0.178, 1.434, 11.728], [9.704, 8.735, 17.893], [5.971, 8.085, 19.648], [1.351, 7.711, 20.059], [8.663, 7.834, 19.7], [3.935, 6.769, 18.642], [7.056, 10.254, 14.763], [0.971, 5.57, 15.952], [6.016, 6.709, 15.133], [8.05, 3.901, 16.314], [7.727, 9.864, 18.07], [3.658, 9.397, 18.537], [4.597, 4.67, 18.043], [9.887, 0.368, 13.534], [7.198, 0.832, 16.865], [5.409, 4.503, 11.69], [5.947, 0.86, 19.733], [5.568, 8.226, 17.092], [3.331, 4.804, 20.253], [7.221, 3.216, 12.587], [0.138, 10.053, 19.513], [4.016, 2.88, 15.147], [10.362, 8.512, 10.938], [0.444, 5.828, 13.581], [4.865, 4.724, 13.772], [0.162, 1.751, 15.305], [9.008, 9.414, 14.62], [5.441, 3.98, 16.428], [8.864, 6.166, 21.558]]}, "structure_after_r2SCAN": {"cell_angstrom": [10.5, 10.5, 31.0], "elements": "Si Si O O O O Si Si O Si Si Si O O Si O O O O O Si Si Si O Si Si O O Si Si O Si O O O O O Si Si O O O O O O O O O O O Si O Si O O O Si O O O Si O O O O O O O O Si Si O O O O O Hf Hf Hf O O O Hf O O O O O Hf O Hf O Hf O O O O Hf O O Hf O Hf Hf Hf O O Hf Hf O Hf O O O O O Hf O O O O O Hf Hf Hf O Hf O Hf O O O O O O Hf O O O O O Hf O Hf Zr O O O Dy Dy O O O O O Dy O Zr O O Zr O Zr Dy O O O O O Dy Zr O O Dy Zr O O", "tags": "111011101000100000101010100111110001000011100110010010100101111001100101112111111212122221212121122212221112112222121112212121122211112222221121111111111111111111111111111111111", "positions_angstrom": [[0.197, 7.52, 13.291], [8.396, 0.768, 9.422], [1.086, 3.354, 10.617], [2.651, 1.291, 7.455], [5.077, 9.543, 13.145], [1.216, 8.077, 12.152], [4.548, 8.575, 18.239], [8.625, 1.405, 6.345], [6.767, 6.444, 17.507], [2.862, 2.906, 7.385], [1.826, 6.92, 8.738], [10.411, 3.842, 6.296], [8.146, 4.96, 14.336], [6.499, 3.457, 7.618], [7.624, 4.631, 7.663], [4.256, 3.054, 6.464], [7.015, 5.874, 6.839], [8.949, 10.359, 5.923], [5.036, 1.675, 13.625], [7.37, 8.236, 5.797], [6.895, 2.103, 11.43], [3.783, 0.12, 7.492], [2.343, 4.189, 10.11], [3.461, 9.398, 6.461], [5.942, 0.389, 13.463], [7.291, 8.768, 9.003], [8.755, 1.414, 7.988], [5.669, 2.706, 10.625], [8.427, 4.369, 12.884], [8.36, 6.175, 10.271], [8.058, 8.277, 15.998], [4.398, 8.246, 12.533], [2.096, 7.242, 5.592], [6.136, 8.044, 8.113], [7.091, 1.838, 5.859], [9.876, 10.495, 16.039], [9.135, 4.276, 7.208], [0.604, 6.722, 6.079], [6.324, 7.329, 6.649], [3.176, 3.6, 8.844], [0.187, 8.1, 14.777], [9.317, 8.21, 12.617], [8.25, 1.995, 10.469], [7.843, 4.937, 9.226], [9.776, 2.42, 5.713], [7.553, 7.66, 10.174], [1.608, 8.372, 9.457], [1.421, 3.504, 6.878], [3.222, 7.095, 7.915], [7.99, 5.508, 11.705], [3.409, 7.758, 6.437], [8.639, 8.682, 8.044], [5.041, 6.393, 13.894], [4.869, 7.239, 5.928], [3.682, 8.606, 11.134], [10.0, 7.893, 5.814], [8.78, 8.806, 6.395], [1.656, 10.456, 10.796], [7.026, 10.352, 9.251], [5.478, 6.978, 12.304], [6.62, 7.603, 16.368], [3.685, 7.374, 13.765], [3.199, 4.388, 11.492], [5.224, 0.85, 7.268], [3.758, 9.966, 8.953], [7.365, 2.969, 17.668], [1.986, 5.742, 9.778], [0.204, 5.249, 5.459], [0.657, 6.54, 7.696], [2.74, 9.484, 10.15], [5.748, 2.313, 6.746], [9.549, 10.373, 10.124], [2.408, 1.792, 16.164], [5.997, 3.126, 21.434], [7.657, 3.073, 25.196], [8.614, 9.94, 21.355], [1.779, 10.152, 19.869], [4.67, 4.759, 21.153], [2.07, 3.4, 19.91], [2.35, 5.474, 17.304], [10.23, 4.05, 16.154], [2.408, 6.578, 25.19], [9.857, 8.261, 21.128], [10.099, 3.076, 25.139], [9.825, 3.62, 12.618], [7.659, 6.572, 25.192], [2.401, 10.077, 25.194], [10.053, 8.328, 23.183], [8.804, 8.325, 24.769], [0.647, 10.088, 21.56], [6.217, 10.073, 23.669], [0.724, 2.985, 21.388], [8.805, 1.322, 24.771], [0.674, 6.571, 21.41], [7.33, 4.82, 23.38], [3.253, 10.312, 21.107], [5.734, 4.8, 19.381], [3.551, 1.324, 24.769], [4.803, 1.323, 23.185], [7.332, 1.32, 23.383], [3.693, 1.394, 17.758], [4.804, 8.322, 23.182], [3.551, 8.326, 24.766], [3.554, 4.825, 24.771], [9.634, 1.196, 21.046], [2.154, 1.512, 19.17], [3.487, 3.018, 21.241], [0.968, 6.578, 23.663], [7.122, 10.03, 19.896], [6.03, 10.356, 21.526], [6.217, 6.572, 23.668], [7.331, 8.324, 23.381], [4.803, 4.823, 23.186], [10.055, 1.324, 23.184], [3.612, 3.328, 18.329], [10.1, 6.577, 25.136], [1.58, 6.495, 18.949], [2.279, 4.507, 14.506], [0.19, 7.006, 17.504], [2.081, 8.328, 23.375], [2.082, 1.327, 23.378], [8.734, 3.158, 21.206], [6.216, 3.07, 23.669], [7.242, 3.202, 19.786], [0.965, 10.077, 23.664], [8.318, 4.933, 19.454], [4.574, 1.198, 21.139], [10.095, 10.077, 25.139], [0.968, 3.076, 23.666], [2.406, 3.077, 25.195], [5.157, 1.521, 16.374], [6.84, 0.638, 12.093], [5.953, 6.359, 21.42], [8.388, 2.339, 15.423], [4.842, 10.073, 25.137], [8.804, 4.821, 24.767], [4.848, 3.073, 25.143], [4.85, 6.577, 25.142], [7.653, 10.073, 25.202], [2.082, 4.826, 23.38], [7.97, 1.354, 19.836], [9.794, 4.892, 21.038], [10.054, 4.822, 23.181], [1.417, 4.234, 12.816], [7.127, 6.595, 19.785], [9.869, 6.724, 10.159], [0.572, 4.77, 19.408], [1.452, 2.314, 13.301], [0.194, 1.523, 11.689], [9.657, 9.058, 17.791], [5.74, 8.512, 19.352], [0.84, 8.368, 19.504], [8.407, 8.296, 19.455], [3.661, 7.235, 18.409], [7.053, 10.532, 14.628], [0.914, 5.881, 15.797], [6.066, 6.92, 14.974], [8.278, 4.117, 16.219], [7.626, 10.278, 17.817], [3.453, 9.814, 18.266], [4.344, 5.149, 17.809], [9.9, 0.48, 13.395], [7.09, 1.187, 16.606], [5.431, 4.622, 11.558], [5.326, 1.219, 19.228], [5.371, 8.594, 16.802], [3.062, 5.296, 20.032], [7.214, 3.301, 12.515], [-0.142, 10.821, 19.264], [3.964, 3.005, 14.964], [10.332, 8.596, 10.84], [0.34, 5.927, 13.377], [4.945, 4.826, 13.597], [0.357, 1.9, 15.283], [9.029, 9.589, 14.53], [5.036, 4.454, 16.184], [8.626, 6.607, 21.278]]}, "notes_on_the_results": {"known_limit": "Where our DFT code holds a lanthanide's 4f shell in the core, it uses pslibrary's PAW files with an added f projector. That projector was set by agreement with VASP, so a repeat in VASP isn't wholly independent. "}, "run_times": ["melt and quench of 2 cells with the learned potential PET-MAD, 64 runs (177 atoms): 2,281 to 5,021 s each on 4 vCPUs (AMD EPYC, Intel Xeon).", "r²SCAN relaxation in our DFT code, 128 runs (177 atoms): 111 to 1,542 s each on 16 vCPUs (AMD EPYC, Intel Xeon).", "HSE06 single point in our DFT code, 4 runs (177 atoms): 526 to 774 s each on 16 vCPUs (AMD EPYC)."]}